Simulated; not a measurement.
{"formula": "NiV2O6", "space_group": "C2/c", "property": "electric field gradients and quadrupole couplings", "method": {"name": "r²SCAN+U (U = 2.4 eV on Ni and 1 eV on V)", "program": "our DFT code", "known_error": "In our tests on 74 crystals, none a known magnet or with a U, 83 quadrupole couplings lay typically 10% from the measured ones, but small ones can be far off, and in four salts with nearly degenerate d orbitals Fe's Mössbauer splittings were mostly 1.6 to 3 times too large."}, "notes": ["The gradients are for atoms at rest. Vzz is the tensor's principal value of largest size. A coupling is the size of eQVzz/h, for the isotope's tabulated quadrupole moment Q (Stone, IAEA, INDC(NDS)-0833, 2021). A site's number counts its element's sites in the structure's order.", "The gradient at Ni is less sure than the known error says. In our repeats of gradients over 0.3 × 10²¹ V/m² that passed our other checks, our DFT code's and VASP's sizes differed by over a quarter at 17 of 48 sites of Ni and 12 of 44 of Ir, against 4% of all others.", "The gradients are those of the magnetic state, whose order, uneven filling of the orbitals or slight distortion can give a site a gradient or an asymmetry that the structure's symmetry forbids. Where it makes a site's atoms differ, the largest is given. An NQR line leaves out the hyperfine field of that order, which would split it.", "The remaining notes are on the crystal's structure and ground state.", "In our tests on oxides of divalent Mn or Ni, the gap in r²SCAN with a U was mostly too narrow, by up to 1.8 eV.", "r²SCAN+U can choose the wrong magnetic order, or give one to a crystal that really has none."], "caution": "Some of these results are doubtful; see the notes after them.", "values": {"sites": {"Ni": {"Vzz_1e21_V_per_m2": 2.34, "asymmetry": 0.04, "isotope": "61Ni", "quadrupole_coupling_size_MHz": 9.15, "highest_NQR_line_MHz": 4.57}, "V": {"Vzz_1e21_V_per_m2": -4.28, "asymmetry": 0.25, "Vzz_axis": "at 20° to its shortest bond (to O)", "isotope": "51V", "quadrupole_coupling_size_MHz": 5.38, "highest_NQR_line_MHz": 1.15}, "O1": {"Vzz_1e21_V_per_m2": -4.79, "asymmetry": 0.06, "isotope": "17O", "quadrupole_coupling_size_MHz": 2.97, "highest_NQR_line_MHz": 0.889}, "O2": {"Vzz_1e21_V_per_m2": 3.95, "asymmetry": 0.19, "isotope": "17O", "quadrupole_coupling_size_MHz": 2.44, "highest_NQR_line_MHz": 0.728}, "O3": {"Vzz_1e21_V_per_m2": 3.33, "asymmetry": 0.83, "isotope": "17O", "quadrupole_coupling_size_MHz": 2.06, "highest_NQR_line_MHz": 0.56}}}, "structure": {"cell": {"a": 9.902, "b": 8.893, "c": 5.742, "beta": 110.99}, "sites": [["Ni", "4e", 0, 0.0833, 0.25], ["V", "8f", 0.2039, 0.4078, 0.2427], ["O", "8f", 0.1138, 0.0809, 0.6392], ["O", "8f", 0.1386, 0.4896, 0.9436], ["O", "8f", 0.1466, 0.2331, 0.2248]], "relaxed_in": "r²SCAN+U (U = 2.4 eV on Ni and 1 eV on V)", "starting_structure": "a calculated one from the Materials Project"}, "ground_state": {"method": "r²SCAN+U", "program": "our DFT code", "energy_above_hull_meV_per_atom": 0, "magnetic_order": "ferromagnetic", "kind_of_order_is_decided_in_this_method": false}, "notes_on_the_results": {"notes": ["By Löwdin's projections, V's d orbitals hold 3.21 electrons, and dxy + dx²−y² − (dxz + dyz)/2 − dz² is −0.21, with z along the axis of Vzz. These counts move charge from anions to cations, so they compare only between sites with like neighbours, and to about 0.03 electron. A positive imbalance makes Vzz more positive, but uneven p orbitals, which aren't counted, often outweigh it.", "Where the asymmetry is near 1, Vzz's sign and axis say little.", "The remaining notes are on the crystal's structure and ground state.", "The magnetic order is undecided, since the lowest states are too close to rank with confidence.", "The gap depends on the order: in r²SCAN+U and on the same k-points, another state, with opposed spins and no net moment, has a gap that is 0.08 eV wider."]}, "run_times": {"this_property": ["Our DFT code, r²SCAN+U single point with electric field gradients (18 atoms, 256 k-points, spin-polarised): 37 s on 16 vCPUs (AMD EPYC).", "Our DFT code, r²SCAN+U single point (18 atoms, 256 k-points, spin-polarised): 46 s on 16 vCPUs (AMD EPYC).", "Together these used 22 vCPU-minutes."]}}